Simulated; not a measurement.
{"formula": "NaInGa2I4", "space_group": "P2/m", "property": "electric field gradients and quadrupole couplings", "method": {"name": "r²SCAN+rVV10", "program": "dft", "known_error": "In our tests on 74 crystals, 83 quadrupole couplings of various elements lay typically 10% from the measured ones, and within 25% four times in five, though small ones can be far off."}, "notes": ["The gradients are for atoms at rest. Vzz is the tensor's principal value of largest size. A coupling is the size of eQVzz/h, for the isotope's tabulated quadrupole moment Q (Stone, IAEA, INDC(NDS)-0833, 2021). A site's number counts its element's sites in the structure's order.", "Spin–orbit coupling is left out, which can move the gradients at and beside In and I. In our tests it moved some heavy elements' by next to nothing, and Bi's in Bi₂Se₃ by over half.", "The remaining notes are on the crystal's structure and ground state.", "The gap of a halide in r²SCAN+rVV10 is typically 25 to 35% too narrow, by our tests."], "caution": "Some of these results are doubtful; see the notes after them.", "values": {"sites": {"Na": {"Vzz_1e21_V_per_m2": 0.058, "asymmetry": 0.92, "isotope": "23Na", "quadrupole_coupling_size_MHz": 0.146, "highest_NQR_line_MHz": 0.082}, "In": {"Vzz_1e21_V_per_m2": -0.48, "asymmetry": 0.7, "isotope": "115In", "quadrupole_coupling_size_MHz": 9.05, "highest_NQR_line_MHz": 1.45}, "Ga1": {"Vzz_1e21_V_per_m2": -0.152, "asymmetry": 0.77, "isotope": "69Ga", "quadrupole_coupling_size_MHz": 0.627, "highest_NQR_line_MHz": 0.343}, "Ga2": {"Vzz_1e21_V_per_m2": -0.26, "asymmetry": 0.59, "isotope": "69Ga", "quadrupole_coupling_size_MHz": 1.09, "highest_NQR_line_MHz": 0.574}, "I1": {"Vzz_1e21_V_per_m2": -3.26, "asymmetry": 0.04, "Vzz_axis": "along its bonds to Ga and Na", "isotope": "127I", "quadrupole_coupling_size_MHz": 54.2, "highest_NQR_line_MHz": 16.3}, "I2": {"Vzz_1e21_V_per_m2": 3.26, "asymmetry": 0.54, "Vzz_axis": "along its bonds to Ga and In", "isotope": "127I", "quadrupole_coupling_size_MHz": 54.2, "highest_NQR_line_MHz": 15.5}}}, "structure": {"cell": {"a": 8.051, "b": 4.64, "c": 8.13, "beta": 109.22}, "sites": [["Na", "1a", 0, 0, 0], ["In", "1f", 0, 0.5, 0.5], ["Ga", "1e", 0.5, 0.5, 0], ["Ga", "1g", 0.5, 0, 0.5], ["I", "2m", 0.2584, 0, 0.7644], ["I", "2n", 0.25, 0.5, 0.2389]], "relaxed_in": "r²SCAN+rVV10", "starting_structure": "a calculated one from the Alexandria database"}, "ground_state": {"method": "r²SCAN+rVV10", "program": "dft", "energy_above_hull_meV_per_atom": 103, "magnetic_order": "none"}, "notes_on_the_results": {"notes": ["By Löwdin's projections, I1's p orbital along the axis of Vzz holds 1.80 electrons, and the two across it 1.71 each on average; I2's p orbital along the axis of Vzz holds 1.71 electrons, and the two across it 1.80 each on average. These counts move charge from anions to cations, so they compare only between sites with like neighbours, and to about 0.03 electron. In our tests an imbalance of under 0.2 electron followed the gradient poorly.", "Where the asymmetry is near 1, Vzz's sign and axis say little."]}, "run_times": {"this_property": ["r²SCAN+rVV10 single point with electric field gradients (8 atoms, 140 k-points): 27 s on 4 vCPUs (Intel Xeon).", "r²SCAN+rVV10 single point (8 atoms, 140 k-points): 44 s on 4 vCPUs (Intel Xeon).", "Together these used 4.7 vCPU-minutes."]}}